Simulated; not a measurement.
{"formula": "RbLaSiS4", "space_group": "Pnma", "property": "dielectric response", "method": {"name": "r²SCAN perturbation theory for the field, and r²SCAN+rVV10 finite displacements for the vibrations, at 0 K", "program": "dft", "known_error": "In our tests against measurements, in r²SCAN, electronic permittivities of main-group and closed-shell compounds were typically 4% too high (65 crystals)."}, "notes": ["The indices and the reflectance, at normal incidence, hold well below the gap and above the vibrations, and the polarisability is by Clausius and Mossotti's relation. A single permittivity is a mean over directions, and the single index and the reflectance follow from the mean electronic permittivity. The principal indices are listed lowest first, and the birefringence is their spread.", "Tensors have x along a and y in the plane of a and b, and a Born tensor is that of the atom at its site's listed position, with a row for each direction of the field. An element's sites are numbered in the structure's order.", "The listed frequencies are harmonic, at Γ and transverse, with each degenerate set given once, and a negative one is imaginary. Stability away from Γ wasn't calculated.", "The remaining notes are on the crystal's structure and ground state.", "The gap in r²SCAN+rVV10 is typically 20 to 30% too narrow, by our tests."], "values": {"static_permittivity": null, "electronic_permittivity": 4.34, "ionic_permittivity": null, "refractive_index": 2.08, "principal_refractive_indices": [1.934, 2.136, 2.172], "birefringence": 0.239, "reflectance_below_the_gap": 0.123, "electronic_polarisability_Å3_per_formula_unit": 23.2, "static_permittivity_tensor": null, "electronic_permittivity_tensor": [[3.74, 0, 0], [0, 4.56, 0], [0, 0, 4.72]], "born_charges_e": [{"site": "Rb", "mean": 1.37, "tensor": [[1.75, 0, -0.05], [0, 1.2, 0], [-0.04, 0, 1.15]]}, {"site": "La", "mean": 3.57, "tensor": [[2.35, 0, -0.16], [0, 3.79, 0], [0.02, 0, 4.56]]}, {"site": "Si", "mean": 2.3, "tensor": [[1.54, 0, 0.41], [0, 2.38, 0], [-0.01, 0, 2.99]]}, {"site": "S1", "mean": -1.89, "tensor": [[-1.47, 0, -0.15], [0, -1.85, 0], [-0.18, 0, -2.35]]}, {"site": "S2", "mean": -1.75, "tensor": [[-1.72, 0, -0.3], [0, -1.08, 0], [-0.1, 0, -2.45]]}, {"site": "S3", "mean": -1.8, "tensor": [[-1.23, 0.11, 0.09], [0.21, -2.22, -0.06], [0.05, -0.06, -1.95]]}], "infrared_active_frequencies_cm-1": [-41, 21, 48, 55, 55, 65, 83, 96, 130, 153, 155, 160, 161, 171, 173, 176, 196, 228, 251, 252, 268, 270, 294, 298, 405, 406, 514, 529, 538, 566, 567], "permittivity_that_each_adds": null, "other_optical_frequencies_cm-1": [-41, 28, 43, 50, 51, 58, 63, 67, 70, 78, 82, 84, 87, 87, 95, 113, 114, 128, 134, 136, 138, 140, 154, 155, 160, 160, 160, 182, 185, 197, 212, 212, 227, 231, 232, 236, 236, 267, 267, 289, 290, 404, 404, 513, 515, 516, 519, 520, 561, 570], "highest_polar_longitudinal_frequency_cm-1": 588}, "structure": {"cell": {"a": 17.106, "b": 6.624, "c": 6.523}, "sites": [["Rb", "4c", 0.216, 0.25, 0.0245], ["La", "4c", 0.4753, 0.25, 0.2117], ["Si", "4c", 0.4081, 0.25, 0.7154], ["S", "4c", 0.0292, 0.25, 0.8644], ["S", "4c", 0.3345, 0.25, 0.4583], ["S", "8d", 0.1112, 0.0021, 0.4097]], "relaxed_in": "r²SCAN+rVV10", "starting_structure": "a calculated one from the Materials Project"}, "ground_state": {"method": "r²SCAN+rVV10", "program": "dft", "energy_above_hull_meV_per_atom": 0, "magnetic_order": "none"}, "notes_on_the_results": {"notes": ["The static permittivity is too unsure to count as a result. A vibration at Γ is imaginary, at 41i cm⁻¹, so in r²SCAN+rVV10 the crystal would distort, unless zero-point motion or heat holds it. The ions' response holds only at a minimum. Moving the atoms along the vibration at 41i cm⁻¹ would lower the space group to P2_12_12_1. From the electrons and the real vibrations alone, the static permittivity would be 6.33 along a, 7.68 along b and 11.1 along c, with a mean of 8.36. That leaves out a polar vibration that came out imaginary or at zero, so a real crystal's value may be far higher for a field along that vibration's dipole.", "The lowest optical vibration's kinetic energy is 68% S and 29% La, and the highest one's 66% Si and 33% S.", "By site, the lowest vibration's kinetic energy is 52% S1, 29% La and 13% S3.", "The structure's symmetry forbids piezoelectricity."]}, "run_times": {"this_property": ["r²SCAN+rVV10 finite-difference Γ-point phonons with their ground state (28 atoms, 18 k-points): 3.6 min on 16 vCPUs (Intel Xeon).", "r²SCAN DFPT permittivity and Born charges with their ground state (28 atoms, 18 k-points, further k-points of its own for the field's response): 50 s on 16 vCPUs (AMD EPYC).", "Together these used 70 vCPU-minutes."]}}